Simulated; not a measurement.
{"step": "Al(CH3)3* + IrF6* → Al(CH3)3F* + IrF5*", "face": "IrAl(110)", "about": "Part of a network of reactions for the thermal atomic layer deposition of IrAl on itself. The slab was cut from the crystal at rev-vdW-DF2's lattice (a = 3.006 Å), and is 6.5 Å thick, with its lowest 50% of atoms held and Al and Ir outermost. In rev-vdW-DF2 it had the lowest surface energy, by only 1 to 3%, of 8 endings of 5 low-index faces that aren't polar, each in its smallest cell, at chemical potentials midway between those of the film's equilibria with its two neighbouring solids. In rev-vdW-DF2's tests of this slab with Cl, CO and an adatom, a finer k-mesh than the energies' moved an energy of adsorption by up to 0.04 eV (2.2%), a wider cell (where the site was the same) by 0.02 eV (1.0%), and more held layers by 0.08 eV (4.1%), where the percentages are of those energies' mean size.", "method": "Plane-wave PAW DFT in our DFT code. rev-vdW-DF2 made the structures and vibrations, from starts that learned potentials proposed, and r²SCAN+rVV10, optB88-vdW and RPBE are single points on those structures. optB88-vdW is close kin to rev-vdW-DF2, so their agreement shows little, and RPBE has no dispersion, so it binds large fragments too weakly. A star marks what is adsorbed. Each fragment is alone in its cell on a clean face, where a film that grows is crowded and rough. Energies are electronic, with no zero-point energy unless they say so. The slab is Al56Ir56, with its lowest 56 atoms held, in a cell of 1.79 nm² by 25 Å, with a dipole correction. Its k-mesh is 2×2 shifted for structures and 2×2 shifted for energies, which are extrapolated from a Gaussian smearing of 0.2 eV. Each energy had a search for lower electronic states. rev-vdW-DF2's also tested for a magnet, and the other methods have spin only where it found one. Wavenumbers are with the slab held still, so by the reduced mass the stretch of a bond to one of its atoms is too low, by up to about half where that atom is much the lighter. Reactants and products are each at their lowest found, and apart, from runs that aren't among those timed here. For a metal complex that any cycle doses, a whole silane, H2, O2, O3 and N2O, that is only among the forms in which it lands from the gas. Atoms count as bonded within 1.22 times the sum of their covalent radii plus 0.1 Å, and hollows of different stacking aren't told apart.", "search": "The learned potential PET-MAD began 36 scans and 80 guesses with the bonds half made, and refined the lowest. Another learned potential climbed from 32 copies of the lowest tops. DFT tried 1 of the lowest paths, and a lower one may exist. Moves between sites and conformers are taken to be faster than the step. One calculator jumped between all these structures, which is the likely cause of any warning on its trajectory's energy.", "known_errors": ["Against 15 barriers of small molecules on Ru, Rh, Ir and NiAl, derived from measurements (three are those of functionals that match molecular beams, one of them RPBE), the mean absolute error was 0.41 eV (46% of the mean size) in rev-vdW-DF2, 0.50 (55%) in r²SCAN+rVV10, 0.35 (39%) in optB88-vdW and 0.16 (18%) in RPBE. On average rev-vdW-DF2 put the 7 from the gas 0.56 eV (77%) too low, the 5 splittings on the surface 0.29 eV (31%) too low and the 3 recombinations 0.28 eV (22%) too high. In rev-vdW-DF2, 29 differences between them of over 0.2 eV (0.87 on average) were 58% off, and 86% had the right sign. So rev-vdW-DF2 missed our pass mark (0.2 eV and 25%, with differences under 50% off and 85% right in sign). RPBE met it. Trends between faces are barely tested. No measured case had a halogen, a precursor or a large ligand, or was on Mo or a silicide.", "In all 26 whole reactions that were checked against tabulated enthalpies (of metal halides, carbonyls and RuO₄), all four methods put the way from the gaseous precursor to the film too far uphill, by a mean 1.6 to 1.9 eV a molecule (47% to 57% of the mean size). Their spread doesn't show this error, and how it's shared among the steps is unknown.", "A random 162 steps were searched again on PET-MAD alone, about three times as hard and from another seed. In rev-vdW-DF2 its top was over 0.1 eV lower (about 14% of a typical barrier) in 24, and that much higher in 11. Only 10 of the lower ones were converged saddles that lead to the products, and those were at most 0.5 eV lower.", "As a test of the program alone, VASP made r²SCAN+rVV10 single points on the same structures for 1099 steps of smaller fragments without spin. Its barriers differed from our DFT code's by a mean 0.004 eV (0.6% of their mean size), and by at most 0.03."], "outcome": "On the lowest proposed path DFT couldn't converge this step's saddle, so the barrier is only an estimate, which may be too high or too low. The top is no stationary point: DFT relaxed it with its reacting coordinates held where PET-MAD's path was highest, and with springs on any other bond within the adsorbate that was about to part. ", "reaction_energy_eV": {"rev-vdW-DF2": -2.87, "r²SCAN+rVV10": -2.91, "optB88-vdW": -2.69, "RPBE": -2.81, "range": "0.22 eV, 8% of their mean size (0.22 eV without RPBE)", "signs": "agree"}, "in_rev-vdW-DF2": {"apart": {"Al(CH3)3*": "Al to 2 Al and 2 Ir; C to 1 Ir", "IrF6*": "Ir to 1 Al and 1 Ir; F to 1 Al (×3); F to 1 Al and 1 Ir", "Al(CH3)3F*": "Al to 2 Al and 2 Ir; C to 1 Ir (×2); F to 1 Al", "IrF5*": "Ir to 1 Ir; F to 1 Al (×4)"}, "at_the_top": {"bonds_to_the_slab_Å": {"Al1–Ir(s)": [2.54], "Al1–Al(s)": [2.74], "C2–Al(s)": [2.18], "C2–Ir(s)": [2.45], "H5–Ir(s)": [1.89], "C6–Ir(s)": [2.27], "C6–Al(s)": [2.49], "F15–Al(s)": [1.88], "F16–Ir(s)": [2.19], "F20–Al(s)": [1.82]}, "own_bonds_Å": {"Al1–C2": 2.41, "C2–H5": 1.18, "Al1–C6": 2.39, "Al1–C10": 1.97, "Ir14–F15": 2.0, "Ir14–F16": 2.06, "Ir14–F17": 1.91, "Ir14–F18": 1.91, "Al1–F19": 1.74, "Ir14–F20": 2.08}, "bader_charge_e": -1.81, "bader_charges_e": {"Al1": 2.28, "C2": -0.79, "C6": -0.46, "C10": -0.71, "Ir14": 1.72, "F15": -0.72, "F16": -0.64, "F17": -0.54, "F18": -0.56, "F19": -0.83, "F20": -0.81}, "work_function_eV": {"clean": 5.18, "with_it": 5.89}, "d_band_centre_of_the_bonded_atoms_when_clean_eV": -1.7, "largest_move_of_a_slab_atom_Å": 0.23}}, "notes": ["IrF6* is taken as it lands from the gas, with no full bond from its Ir to the slab. A form with one may be much lower, and may be the one in which it lands on another face.", "Whatever has over nine atoms other than H is in a wider cell than the rest. Each energy is taken against its own cell's clean slab."], "doubts": ["Some of these results are doubtful; see the notes after them."], "notes_on_the_results": {"doubts": ["Al(CH3)3* is 0.23 eV higher in rev-vdW-DF2 in the lowest pose found with no bond past the usual limit.", "IrF6* moves an atom of the slab by 1.48 Å, so it doesn't simply lie on the face as that was cut."]}, "run_times": ["a search for a fragment's poses with the learned potential PET-MAD (125 atoms): 1,260 s on 16 vCPUs (Intel Xeon).", "a search for a step's saddles with the learned potential PET-MAD (132 atoms): 4,369 s on 16 vCPUs (Intel Xeon).", "rev-vdW-DF2 search for a saddle and its ends in our DFT code, with the learned potential PET-MAD choosing the steps (132 atoms): 3,205 s on 16 vCPUs (AMD EPYC).", "rev-vdW-DF2 relaxation of a slab in our DFT code (112 atoms): 81 s on 16 vCPUs (AMD EPYC).", "rev-vdW-DF2 single point on a slab in our DFT code, with a search for lower electronic states, 3 runs (112 to 132 atoms): 57 to 543 s each on 16 vCPUs (AMD EPYC).", "r²SCAN+rVV10 single point on a slab in our DFT code, with a search for lower electronic states, 2 runs (112 to 132 atoms): 245 to 688 s each on 16 vCPUs (AMD EPYC, Intel Xeon).", "optB88-vdW single point on a slab in our DFT code, with a search for lower electronic states, 2 runs (112 to 132 atoms): 53 to 75 s each on 16 vCPUs (AMD EPYC).", "RPBE single point on a slab in our DFT code, with a search for lower electronic states, 2 runs (112 to 132 atoms): 45 to 50 s each on 16 vCPUs (AMD EPYC).", "searches for saddles and their ends with a learned potential, and not DFT (132 atoms): 14 s on one shared H100.", "rev-vdW-DF2 force constants of an adsorbate by finite differences in our DFT code, 4 runs (132 atoms): 803 to 1,384 s each on 16 vCPUs (AMD EPYC, Intel Xeon)."]}